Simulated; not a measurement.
{"formula": "VPt3", "space_group": "Pm-3m", "property": "surface energy and work function", "of": {"face": "(1 1 1)", "termination": "VPt3, with VPt3 at 2.25 Å beneath it as cut"}, "method": {"name": "r²SCAN on a slab", "program": "dft", "known_error": "In our r²SCAN tests on four faces of Fe and Ni, work functions were 0.25 to 1.0 eV too low, and Fe's mean surface energy matched measurement; other magnets' are untested."}, "notes": ["The slab was started in the crystal's magnetic order, and no other was tried at the face.", "The surface stress is rough: in our test on one face of a metal, it went from 0.8 to 1.9 N/m with the mesh and the thickness.", "The moments are sizes, for each element's outermost atoms, however deep those lie. Each is within a sphere whose radius is about 0.4 of its atom's shortest bond, so a change in that bond at the face changes the value by that alone.", "The cut breaks 22.8 Pt–Pt (2.76 Å) and 22.8 V–Pt (2.76 Å) bonds per nm², for the two new faces together.", "The slab is bare and stoichiometric. A learned potential (PET-OMat) chose its cut and starting positions, from which r²SCAN relaxed it. A reconstruction may have been missed, and no other thickness was tried.", "The values leave out spin–orbit coupling.", "The remaining notes are on the crystal's structure and ground state.", "r²SCAN can give a metal moments that are too large, or that the real one lacks, and can choose the wrong order."], "structure": {"cell": {"a": 3.899}, "sites": [["V", "1a", 0, 0, 0], ["Pt", "3c", 0, 0.5, 0.5]], "relaxed_in": "r²SCAN", "starting_structure": "a measured one from the Crystallography Open Database", "slab": {"atoms": 20, "thickness_A": 11.3, "surface_cell": {"a": 5.51, "b": 5.51, "gamma": 60.0}}}, "values": {"surface_energy_J_per_m2": 1.93, "work_function_eV": 5.14, "tensile_surface_stress_averaged_over_directions_N_per_m": 3.8, "outer_atoms_move_out_from_slab_middle_A": {"V": -0.05, "Pt": -0.02}, "moment_within_spheres_of_topmost_atoms_μB": {"V": 1.86}, "their_moment_within_spheres_in_the_crystal_μB": {"V": 1.69}}, "ground_state": {"method": "r²SCAN", "program": "dft", "energy_above_hull_meV_per_atom": 0, "magnetic_order": "ferromagnetic"}, "run_times": {"this_property": ["The learned potential PET-OMat, first guess at the structure, which DFT may not use (4 atoms): 7 s on 4 vCPUs (Intel Xeon).", "The learned potential PET-OMat, screening and relaxations of candidate slabs, 3 runs (at most 96 atoms): from 23 s (1 face) to 53 s (8 faces) on 16 vCPUs, summing to 1.7 min.", "r²SCAN relaxation in a fixed cell, 5 runs (spin-polarised, cell with vacuum): from 2.2 min (12 atoms, 100 k-points, 4 steps) to 14 min (32 atoms, 35 k-points, 5 steps) on 16 vCPUs (AMD EPYC), summing to 29 min.", "r²SCAN single point, 7 runs (spin-polarised): from 57 s (8 atoms, 1,700 k-points) to 6.3 min (32 atoms, 70 k-points, cell with vacuum) on 16 vCPUs (AMD EPYC), summing to 20 min.", "r²SCAN single point, 3 runs (4 atoms, spin-polarised): from 40 s (3,332 k-points) to 2.2 min (3,360 k-points) on 4 vCPUs (AMD EPYC), summing to 4.7 min.", "Together these used 14 vCPU-hours.", "These runs were for 5 cuts of its faces together."]}}